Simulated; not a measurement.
{"material": "amorphous Si₃N₄", "defect": "Pd in place of Si", "method": "These results are calculated by density functional theory, in the hybrid HSE06 unless a key names another functional. The film is modelled by 6 periodic cells, with no surface, which were chosen from 32 for a low energy, a wide gap and few dangling bonds. First learned NEP potentials quenched them from the melt at about 20 K/ps and a chosen density, with springs against gas molecules, and the learned PET-MAD-S 1.6 annealed those. r²SCAN then aged each by keeping whichever of over 100 local disturbances lowered it, and r²SCAN+rVV10 relaxed it to zero stress. Plain r²SCAN then relaxed its atoms once more. Each site is a random Si atom of a cell. The film only relaxes about the defect, and isn't melted or annealed with it, so an impurity that was there during growth may be bonded otherwise. Our plane-wave PAW DFT code relaxed each charge at fixed volume and spin, first in r²SCAN (500 eV) from distorted starts and from the neighbouring charges' structures, and then in HSE06 (450 eV) from the best of those, at Γ. Spin–orbit coupling and zero-point motion are left out. Charged cells have Kumagai and Oba's correction, and vertical levels that of Gake et al., both in our own code, with the film's dielectric constants from perturbation theory in r²SCAN, at Γ in one to three of its cells.", "known_error": "In our tests, mostly on vacancies, H and main-group guests in oxides and nitrides, a site's thermodynamic level in HSE06 moved by 0.05 eV in VASP at the same structures (root mean square), by 0.2 in a cell four times as large, and by 0.2 with 60% more starts, which moved a mean of six sites by 0.1. Most hardly moved, and a few by 1 eV or more. Those starts moved HSE06's vertical levels by 0.4 eV, and formation energies in both HSE06 and r²SCAN by 0.2, apart from two sites in Si₃N₄. Where we compared them, HSE06's gaps of such cells lay from about 1.5 eV under measured ones (SiO₂ and AlN) to about 1 over (Nb₂O₅), so whether a level near an edge is in a real film's gap isn't settled.", "check_against_measurements": "We found no measured level of an identified defect in an amorphous nitride. In HSE06, eleven vertical levels in amorphous oxides were 0.9 eV from measured absorption, photoemission and detrapping energies (root mean square), which misses our bar of 0.6, though an absorption also has the attraction that these leave out. The error in a change was 1.2 eV, against 2.1 for predicting none. HSE06's thermodynamic levels in two silicate glasses failed against redox potentials in melts: under 80% of pairs were in order, and changes were worse than predicting none. A melt compensates each charge and these cells don't, and the errors follow the defect's charge, by about 1 eV for each unit.", "definitions": "A level is the Fermi level at which two relaxed charges are equal in energy, whatever barrier lies between them. A vertical level keeps the atoms of its first charge, and has no attraction between electron and hole. Each method's edges are its own highest filled and lowest empty levels of the same cell with nothing added. They can be tail states, and they and the film's own traps can lie on the miscoordinated atoms that a fast quench leaves. U is the level at which a charge gains an electron less that at which it loses one. It is given only at sites where every carrier is on or beside the defect, and the spin on the Pd changes in both steps with no bond between anions made or broken, so its mean needn't be the difference of the mean levels. A carrier counts as spread if under about half of it lies in a sphere of 15 atoms' volume. So small a cell can't hold a shallow, hydrogen-like state. A state with no unpaired electron is spin-restricted. Each method has its own state of each charge, which is the lowest that it found, except that one with a spread carrier has to be 0.7 eV lower to count, and one with a carrier trapped elsewhere 0.5 eV. Charges that weren't tried can be lower, as the film itself can trap further carriers. A bond is any contact within 0.45 Å of the covalent radii's sum that no third atom bridges at over 80°. Formation energies have the Fermi level at the method's own valence edge, and exchange atoms with fcc Pd and Si. They leave out what the glass itself gained, where undoing the defect shows a gain. If the Pd held all the change, its formal valence would be the charge plus 4. An atom's spin or share is that in its Voronoi cell.", "charges_tried": ["+1", "0", "−1", "−2", "−3"], "charges_left_out_as_too_large_for_the_cell": ["−4"], "site": "5 of 6", "place_angstrom": [3.11, 4.68, 0.42], "bonds_of_the_Si_that_was_there_in_r2scan": "N at 1.69, N at 1.73, N at 1.74, N at 1.76 Å", "the_host_cells_atoms_by_number_of_bonds_in_r2scan": {"N": {"3": 62, "4": 2}, "Si": {"4": 46, "5": 2}}, "structure_before_relaxing_made_from_the_r2scan_host": {"lattice_angstrom": [[10.525, -0.231, 0.111], [-0.231, 10.888, -0.115], [0.111, -0.115, 10.634]], "positions_angstrom": {"N1": [6.14, 2.13, 5.63], "N2": [4.15, 8.65, 9.41], "N3": [0.0, 9.87, 6.11], "N4": [9.1, 1.1, 1.69], "N5": [2.66, 4.14, 2.03], "N6": [0.7, 3.73, 5.88], "N7": [0.6, 5.98, 2.21], "N8": [2.1, 9.37, 7.78], "N9": [10.3, 8.04, 4.06], "N10": [5.44, 8.87, 4.57], "N11": [0.12, 5.37, 7.87], "N12": [2.52, 6.54, 8.42], "N13": [10.25, 6.74, 10.46], "N14": [2.95, 8.1, 3.12], "N15": [2.86, 10.4, 5.28], "N16": [4.92, 2.4, 8.09], "N17": [0.61, 7.28, 6.35], "N18": [9.26, -0.08, 9.71], "N19": [9.66, 2.34, 9.97], "N20": [4.09, 3.38, 10.2], "N21": [3.01, 10.22, 1.38], "N22": [3.93, 6.18, 0.25], "N23": [1.98, 7.76, 0.43], "N24": [7.97, 9.68, 3.12], "N25": [8.22, 8.2, 5.68], "N26": [0.35, 0.19, 3.72], "N27": [6.12, 10.61, 1.55], "N28": [1.26, 1.12, 6.49], "N29": [5.15, 4.62, 6.05], "N30": [10.47, 2.83, 3.38], "N31": [7.03, 5.16, 3.85], "N32": [1.1, 1.26, 0.99], "N33": [8.49, 5.02, 9.68], "N34": [3.44, 2.35, 5.84], "N35": [2.41, 1.85, 3.49], "N36": [1.78, 5.57, 4.56], "N37": [8.13, 8.81, 0.47], "N38": [6.83, 9.54, 8.66], "N39": [6.42, 5.4, 0.99], "N40": [5.69, 7.95, 1.97], "N41": [5.95, 7.3, 7.39], "N42": [8.55, 3.98, 1.61], "N43": [3.24, 7.78, 5.89], "N44": [8.38, 3.35, 5.62], "N45": [6.32, 7.19, 10.03], "N46": [8.67, 6.76, 2.26], "N47": [4.72, 10.14, 7.23], "N48": [7.15, 2.58, 10.06], "N49": [4.84, 0.74, 3.73], "N50": [4.03, 1.66, 1.36], "N51": [7.44, 1.88, 3.26], "N52": [3.21, 0.65, 9.47], "N53": [7.64, 5.71, 6.67], "N54": [7.04, 10.66, 5.75], "N55": [5.97, 4.81, 8.76], "N56": [2.23, 3.36, 8.13], "N57": [9.67, 5.49, 4.77], "N58": [7.55, 1.21, 7.78], "N59": [4.93, 3.42, 3.47], "N60": [4.44, 6.27, 3.86], "N61": [1.66, 4.91, 10.36], "N62": [8.75, 7.65, 8.43], "N63": [0.15, 9.09, 1.59], "N64": [9.34, 1.27, 5.51], "Si65": [6.0, 5.54, 7.22], "Si66": [1.6, 10.38, 6.49], "Si67": [8.34, 9.19, 9.41], "Si68": [9.95, 9.41, 3.14], "Si69": [2.07, 8.8, 1.75], "Si70": [3.39, 1.04, 4.69], "Si71": [2.76, 0.76, 0.57], "Si72": [5.68, 3.25, 9.38], "Si73": [6.94, 5.61, 9.91], "Si74": [6.44, 10.62, 7.35], "Si75": [1.4, 4.75, 3.05], "Si76": [4.68, 0.23, 2.08], "Si77": [8.56, 3.54, 10.53], "Si78": [7.62, 5.35, 2.2], "Si79": [7.73, 0.42, 2.46], "Si80": [8.31, 1.43, 9.26], "Si81": [0.03, 0.45, 5.46], "Si82": [3.52, 10.02, 8.53], "Si83": [10.05, 1.04, 0.24], "Si84": [0.92, 6.4, 0.55], "Si85": [4.72, 7.88, 3.34], "Si86": [3.43, 2.38, 8.95], "Si87": [5.4, 6.75, 0.8], "Si88": [5.9, 2.08, 3.99], "Si89": [7.67, 7.37, 7.05], "Si90": [4.92, 2.91, 6.47], "Si91": [7.75, 1.63, 6.09], "Si92": [7.14, 9.31, 4.81], "Si93": [3.21, 7.25, 9.87], "Si94": [9.61, 6.15, 8.97], "Si95": [9.91, 2.84, 5.18], "Si96": [3.59, 2.8, 2.58], "Si97": [9.41, 7.81, 1.01], "Si98": [4.15, 9.3, 5.74], "Si99": [8.1, 4.95, 5.23], "Si100": [0.47, 5.53, 5.91], "Si101": [5.34, 4.91, 4.3], "Si102": [8.87, 2.61, 2.54], "Si103": [2.08, 7.7, 7.17], "Si104": [0.91, 1.52, 2.78], "Si105": [9.96, 6.51, 3.39], "Si106": [2.89, 6.87, 4.43], "Si107": [6.92, 9.07, 1.65], "Si108": [1.61, 4.97, 8.63], "Si109": [10.02, 8.13, 5.72], "Si110": [5.72, 8.21, 8.82], "Si111": [1.89, 2.71, 6.55], "Pd112": [3.11, 4.68, 0.42]}}, "gap_in_hse06_ev": 4.1, "gap_in_r2scan_ev": 3.12, "levels": [{"charges": "+1/0", "above_valence_edge_in_hse06_ev": 0.92, "below_conduction_edge_in_hse06_ev": 3.19, "above_valence_edge_in_r2scan_ev": 0.52}, {"charges": "0/−1", "above_valence_edge_in_hse06_ev": 1.86, "below_conduction_edge_in_hse06_ev": 2.25, "above_valence_edge_in_r2scan_ev": 0.87}, {"charges": "−1/−2", "above_valence_edge_in_hse06_ev": 2.06, "below_conduction_edge_in_hse06_ev": 2.04, "above_valence_edge_in_r2scan_ev": 1.65}, {"charges": "−2/−3", "above_valence_edge_in_hse06_ev": 2.87, "below_conduction_edge_in_hse06_ev": 1.24, "above_valence_edge_in_r2scan_ev": 2.09}], "vertical_levels": [{"from_charge": "+1", "to_charge": "0", "above_valence_edge_in_hse06_ev": 1.7, "below_conduction_edge_in_hse06_ev": 2.4}, {"from_charge": "0", "to_charge": "+1", "above_valence_edge_in_hse06_ev": 0.17, "below_conduction_edge_in_hse06_ev": 3.93}, {"from_charge": "0", "to_charge": "−1", "above_valence_edge_in_hse06_ev": 3.16, "below_conduction_edge_in_hse06_ev": 0.95}, {"from_charge": "−1", "to_charge": "0", "above_valence_edge_in_hse06_ev": 0.68, "below_conduction_edge_in_hse06_ev": 3.42}, {"from_charge": "−1", "to_charge": "−2", "above_valence_edge_in_hse06_ev": 2.78, "below_conduction_edge_in_hse06_ev": 1.33}, {"from_charge": "−2", "to_charge": "−1", "above_valence_edge_in_hse06_ev": 1.46, "below_conduction_edge_in_hse06_ev": 2.64}, {"from_charge": "−2", "to_charge": "−3", "above_valence_edge_in_hse06_ev": 4.1, "below_conduction_edge_in_hse06_ev": 0.0}, {"from_charge": "−3", "to_charge": "−2", "above_valence_edge_in_hse06_ev": 1.79, "below_conduction_edge_in_hse06_ev": 2.32}], "u_by_charge_in_hse06_ev": {"−2": 0.81}, "states_in_hse06": [{"charge": "+1", "unpaired_electrons": 1, "carriers": "on or beside the defect", "lowest_of_the_charges_tried_at_fermi_levels": "below 0.92 eV", "formation_energy_in_r2scan_ev": 7.48, "correction_included_in_hse06_ev": 0.32, "bonds_of_the_added_Pd": "N at 1.87, N at 1.96, N at 2.02, N at 2.41 Å", "new_bonds_between_anions": ["N20–N50 at 1.50 Å"], "atoms_with_most_spin": [{"atom": "N22", "spin": 0.42, "from_the_added_atom_angstrom": 1.9, "bonds": "Si at 1.69, Si at 1.71, Pd at 1.87 Å"}, {"atom": "Pd112", "spin": 0.3}], "other_minima": [{"uncorrected_energy_over_this_in_hse06_ev": 0.48, "unpaired_electrons": 3, "carriers": "some trapped elsewhere in the film"}], "unpaired_electrons_tried_in_either_method": [1, 3, 5], "starts": {"HSE06": 6, "r²SCAN": 22}, "largest_force_ev_per_angstrom": 0.011, "relaxed_positions_of_atoms_that_moved_over_0.15_angstrom": {"N5": [2.36, 3.92, 2.19], "N20": [4.36, 2.67, 10.52], "N22": [4.07, 6.34, -0.04], "N35": [2.43, 1.67, 3.39], "N48": [7.27, 2.49, 10.09], "N49": [4.81, 0.84, 3.55], "N50": [4.0, 1.87, 1.05], "N55": [5.95, 4.68, 8.84], "Si72": [5.81, 3.04, 9.41], "Si75": [1.23, 4.7, 3.14], "Si76": [4.76, 0.26, 1.94], "Pd112": [3.27, 4.82, 0.7]}}, {"charge": "0", "unpaired_electrons": 0, "carriers": "on or beside the defect", "lowest_of_the_charges_tried_at_fermi_levels": "above 0.92 eV and below 1.86 eV", "formation_energy_in_r2scan_ev": 7.99, "bonds_of_the_added_Pd": "N at 1.93, N at 1.97, N at 2.05 Å", "new_bonds_between_anions": ["N20–N50 at 1.50 Å"], "other_minima": [{"uncorrected_energy_over_this_in_hse06_ev": 0.54, "unpaired_electrons": 2}, {"uncorrected_energy_over_this_in_hse06_ev": 0.85, "unpaired_electrons": 0}, {"uncorrected_energy_over_this_in_hse06_ev": 0.88, "unpaired_electrons": 4, "carriers": "some away from the defect"}], "unpaired_electrons_tried_in_either_method": [0, 2, 4], "starts": {"HSE06": 4, "r²SCAN": 21}, "largest_force_ev_per_angstrom": 0.045, "relaxed_positions_of_atoms_that_moved_over_0.15_angstrom": {"N5": [2.27, 3.87, 2.25], "N20": [4.37, 2.65, 10.5], "N22": [4.14, 6.3, -0.12], "N35": [2.44, 1.63, 3.38], "N45": [6.51, 7.21, 10.02], "N48": [7.27, 2.49, 10.09], "N49": [4.82, 0.81, 3.55], "N50": [3.99, 1.88, 1.04], "N55": [5.98, 4.67, 8.83], "Si72": [5.8, 3.05, 9.42], "Si75": [1.2, 4.71, 3.18], "Si76": [4.75, 0.26, 1.94], "Pd112": [3.21, 4.96, 0.9]}}, {"charge": "−1", "unpaired_electrons": 1, "carriers": "on or beside the defect", "lowest_of_the_charges_tried_at_fermi_levels": "above 1.86 eV and below 2.06 eV", "formation_energy_in_r2scan_ev": 8.86, "correction_included_in_hse06_ev": 0.07, "bonds_of_the_added_Pd": "N at 1.95, N at 1.99, N at 2.02, N at 2.09 Å", "atoms_with_most_spin": [{"atom": "N20", "spin": 0.48, "from_the_added_atom_angstrom": 2.0, "bonds": "Si at 1.75, Si at 1.75, Pd at 2.02 Å"}, {"atom": "Pd112", "spin": 0.25}], "other_minima": [{"uncorrected_energy_over_this_in_hse06_ev": 0.12, "unpaired_electrons": 3}], "unpaired_electrons_tried_in_either_method": [1, 3], "starts": {"HSE06": 2, "r²SCAN": 21}, "largest_force_ev_per_angstrom": 0.047, "relaxed_positions_of_atoms_that_moved_over_0.15_angstrom": {"N5": [2.34, 3.87, 2.19], "N20": [4.38, 3.22, 10.28], "N22": [4.13, 6.23, -0.18], "N35": [2.39, 1.7, 3.53], "N45": [6.47, 7.23, 10.01], "N61": [1.4, 4.93, 10.35], "Si72": [5.84, 3.19, 9.32], "Si75": [1.24, 4.7, 3.12], "Pd112": [3.16, 4.73, 0.59]}}, {"charge": "−2", "unpaired_electrons": 0, "carriers": "on or beside the defect", "lowest_of_the_charges_tried_at_fermi_levels": "above 2.06 eV and below 2.87 eV", "formation_energy_in_r2scan_ev": 10.51, "correction_included_in_hse06_ev": 0.54, "bonds_of_the_added_Pd": "N at 1.94, N at 1.99, N at 2.13, N at 2.26 Å", "other_minima": [{"uncorrected_energy_over_this_in_hse06_ev": 0.25, "unpaired_electrons": 2}], "unpaired_electrons_tried_in_either_method": [0, 2], "starts": {"HSE06": 2, "r²SCAN": 19}, "largest_force_ev_per_angstrom": 0.021, "relaxed_positions_of_atoms_that_moved_over_0.15_angstrom": {"N5": [2.29, 3.81, 2.21], "N20": [4.3, 3.29, 10.25], "N22": [4.16, 6.26, -0.17], "N35": [2.4, 1.68, 3.55], "N45": [6.5, 7.26, 10.0], "N61": [1.36, 4.88, 10.33], "Si75": [1.23, 4.68, 3.13], "Pd112": [3.22, 4.88, 0.8]}}, {"charge": "−3", "unpaired_electrons": 1, "carriers": "on or beside the defect", "lowest_of_the_charges_tried_at_fermi_levels": "above 2.87 eV", "formation_energy_in_r2scan_ev": 12.6, "correction_included_in_hse06_ev": 1.34, "bonds_of_the_added_Pd": "N at 2.00, N at 2.05, N at 2.21, N at 2.24, Si at 2.36 Å", "atoms_with_most_spin": [{"atom": "Pd112", "spin": 0.56}, {"atom": "N61", "spin": 0.19, "from_the_added_atom_angstrom": 2.2, "bonds": "Si at 1.66, Si at 1.68, Pd at 2.24 Å"}], "unpaired_electrons_tried_in_either_method": [1, 3], "starts": {"HSE06": 1, "r²SCAN": 20}, "largest_force_ev_per_angstrom": 0.023, "relaxed_positions_of_atoms_that_moved_over_0.15_angstrom": {"N4": [8.96, 1.06, 1.6], "N5": [2.12, 3.68, 2.31], "N7": [0.58, 6.13, 2.21], "N20": [4.23, 3.3, 10.23], "N22": [4.09, 6.32, 0.01], "N30": [10.21, 2.58, 3.45], "N35": [2.35, 1.6, 3.57], "N36": [1.83, 5.73, 4.56], "N45": [6.48, 7.23, 10.01], "N61": [1.42, 4.9, 10.34], "N64": [9.37, 1.29, 5.74], "Si75": [1.82, 5.2, 2.89], "Si96": [3.41, 2.7, 2.67], "Pd112": [3.15, 4.84, 0.98]}}]}